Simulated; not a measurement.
{"formula": "BaAu2ZnSn", "space_group": "I-4m2", "property": "relaxed structure and formation energy", "method": {"name": "r²SCAN", "program": "our DFT code", "known_error": "On alloys and other crystals with few anions or none in our tests, it missed measured formation enthalpies by 0.05 eV per atom and volumes by 1.5% on average. Its competing phases and elements may have used any of our builds. Put on one zero, their energies agreed within 0.13 meV per atom in nine of ten, but about one magnetic run in fifty ended in another state."}, "notes": ["A learned potential took the relaxation's first steps, and DFT finished it. No distortion of lower symmetry was looked for, except any that an order of spins or orbitals brings, so the crystal may be unstable against one.", "The values with spin–orbit coupling rest on a further run, with no atom moved. All the others leave it out. In our tests on six compounds, our DFT code and VASP differed by 0.01 eV per atom on average in the coupling's effect on the formation energy.", "The hull is built from a list of measured and predicted phases of these elements, in the same method. Most of those were relaxed by a learned potential and then loosely by DFT, which in a few left the potential's cell as it was.", "In our tests the cohesive energies of 22 transition metals missed by 0.4 eV per atom on average, and a compound carries its elements' errors in proportion.", "The states at the Fermi level are averaged over about 0.1 eV.", "The formation energy is relative to bcc Ba, fcc Au, hcp Zn and grey Sn.", "Our list of phases has no other structure of this formula, so none was compared.", "r²SCAN puts grey tin, the reference for Sn, about 0.1 eV per atom too far below white tin, the metal (against the real difference in Mehl et al., arXiv:2010.07168). So a metal's formation energy can be about 0.1 eV too high for each Sn atom, as our fit to measured intermetallics also finds, with a wide scatter. That changes its energy above the hull only where elemental Sn is a competing phase."], "values": {"formation_energy_eV_per_atom": -0.571, "energy_above_hull_meV_per_atom": 44, "cohesive_energy_eV_per_atom": 3.29, "band_gap_eV": 0.0, "states_at_fermi_level_per_eV_per_atom": 0.42, "unenhanced_sommerfeld_coefficient_mJ_per_K2_per_mol_of_atoms": 0.99, "density_g_per_cm3": 9.63, "volume_Å3_per_atom": 24.67, "magnetic_order": "none", "formation_energy_with_spin_orbit_eV_per_atom": -0.582, "band_gap_with_spin_orbit_eV": 0.0, "states_at_fermi_level_with_spin_orbit_per_eV_per_atom": 0.44, "dimensions_of_bonding": 3, "is_polar": false, "nearest_neighbours_Å": {"Au–Sn": 2.73, "Au–Zn": 2.73, "Ba–Au": 3.58}, "neighbours": {"Ba": "8 Au at 3.58 Å, 4 Zn at 3.68 Å and 4 Sn at 3.68 Å", "Au": "2 Zn at 2.73 Å, 2 Sn at 2.73 Å, 1 Au at 2.84 Å and 4 Ba at 3.58 Å", "Zn": "4 Au at 2.73 Å, 4 Sn at 3.29 Å and 4 Ba at 3.68 Å [distorted cuboctahedron]", "Sn": "4 Au at 2.73 Å, 4 Zn at 3.29 Å and 4 Ba at 3.68 Å"}, "lowest_mixture_of_other_formulas": [{"formula": "BaAu3Zn2", "space_group": "Cmcm", "share_of_atoms": 0.48, "formation_energy_eV_per_atom": -0.575, "structure_is_from": "OQMD"}, {"formula": "Ba2Au3ZnSn4", "space_group": "P-4m2", "share_of_atoms": 0.4, "formation_energy_eV_per_atom": -0.606, "structure_is_from": "Alexandria"}, {"formula": "BaAuSn", "space_group": "Imm2", "share_of_atoms": 0.12, "formation_energy_eV_per_atom": -0.807, "structure_is_from": "OQMD"}], "energy_above_that_mixture_meV_per_atom": 44}, "structure": {"cell": {"a": 4.654, "c": 11.39}, "sites": [["Ba", "2a", 0, 0, 0], ["Au", "4e", 0, 0, 0.3751], ["Zn", "2c", 0, 0.5, 0.25], ["Sn", "2d", 0, 0.5, 0.75]], "relaxed_in": "r²SCAN", "before_relaxation": {"source": "a calculated one from the Alexandria database", "space_group": "I-4m2", "cell": {"a": 4.675, "c": 11.663}, "sites": [["Ba", "2a", 0, 0, 0], ["Au", "4e", 0, 0, 0.3774], ["Zn", "2c", 0, 0.5, 0.25], ["Sn", "2d", 0, 0.5, 0.75]]}}, "notes_on_the_results": {"notes": ["No lower state came from starting with parallel spins."]}, "run_times": {"relaxation_and_ground_state": ["The learned potential PET-MAD, first guess at the structure, which DFT may not use (5 atoms): 15 s on 4 vCPUs (AMD EPYC).", "Our DFT code, r²SCAN single point, 5 runs (5 atoms): from 8 s (75 k-points, spin-polarised) to 16 s (864 k-points) on 4 vCPUs (AMD EPYC), summing to 64 s.", "Our DFT code, r²SCAN relaxation (5 atoms, 288 k-points, 5 steps): 16 s on 4 vCPUs (AMD EPYC).", "Our DFT code, r²SCAN relaxation (5 atoms, 864 k-points, 5 steps): 11 s on 16 vCPUs (AMD EPYC).", "Our DFT code, r²SCAN single point with band energies (5 atoms, 400 k-points, bands at 153 k-points): 29 s on 4 vCPUs (AMD EPYC).", "Our DFT code, r²SCAN single point with density of states (5 atoms, 147 k-points, 1,176-point k-mesh for the density of states): 17 s on 4 vCPUs (AMD EPYC).", "Our DFT code, r²SCAN+SOC single point with density of states (5 atoms, 147 k-points, 1,176-point k-mesh for the density of states): 23 s on 16 vCPUs (AMD EPYC).", "Together these used 18 vCPU-minutes."]}}